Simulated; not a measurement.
{"formula": "Zr2CoIr3Si4", "space_group": "P-4m2", "property": "electric field gradients and quadrupole couplings", "method": {"name": "r²SCAN", "program": "dft", "known_error": "These runs use's own PAW data, which differ from the ground state's."}, "notes": ["The gradients are for atoms at rest. Vzz is the tensor's principal value of largest size. A coupling is the size of eQVzz/h, for the isotope's tabulated quadrupole moment Q (Stone, IAEA, INDC(NDS)-0833, 2021). A site's number counts its element's sites in the structure's order.", "Spin–orbit coupling is left out, which can move the gradients at and beside Ir. In our tests it moved some heavy elements' by next to nothing, and Bi's in Bi₂Se₃ by over half.", "The remaining notes are on the crystal's structure and ground state.", "r²SCAN puts the magnetic metals Cr, Fe and Co too low in energy beside many of their compounds, so one that has been made can seem unstable, most of all where that element is among its competing phases."], "caution": "Some of these results are doubtful; see the notes after them.", "structure": {"cell": {"a": 3.882, "c": 10.109}, "sites": [["Zr", "2g", 0, 0.5, 0.2286], ["Co", "1a", 0, 0, 0], ["Ir", "1b", 0.5, 0.5, 0], ["Ir", "2g", 0, 0.5, 0.637], ["Si", "1c", 0.5, 0.5, 0.5], ["Si", "1d", 0, 0, 0.5], ["Si", "2g", 0, 0.5, 0.8685]], "relaxed_in": "r²SCAN", "starting_structure": "a calculated one from the Alexandria database"}, "values": {"sites": {"Zr": {"Vzz_1e21_V_per_m2": 6.58, "asymmetry": 0.07, "isotope": "91Zr", "quadrupole_coupling_size_MHz": 28.0, "highest_NQR_line_MHz": 8.39}, "Co": {"Vzz_1e21_V_per_m2": -3.09, "asymmetry": 0.0, "isotope": "59Co", "quadrupole_coupling_size_MHz": 31.4, "highest_NQR_line_MHz": 6.73}, "Ir1": {"Vzz_1e21_V_per_m2": -4.29, "asymmetry": 0.0, "Vzz_axis": "along c", "isotope": "191Ir", "quadrupole_coupling_size_MHz": 84.7, "highest_NQR_line_MHz": 42.4}, "Ir2": {"Vzz_1e21_V_per_m2": -5.6, "asymmetry": 0.03, "Vzz_axis": "along c (towards a neighbouring Si)", "isotope": "191Ir", "quadrupole_coupling_size_MHz": 110, "highest_NQR_line_MHz": 55.2}, "Si1": {"Vzz_1e21_V_per_m2": -0.77, "asymmetry": 0.0}, "Si2": {"Vzz_1e21_V_per_m2": -0.8, "asymmetry": 0.0}, "Si3": {"Vzz_1e21_V_per_m2": 1.55, "asymmetry": 0.94}}}, "ground_state": {"method": "r²SCAN", "program": "dft", "energy_above_hull_meV_per_atom": 54, "magnetic_order": "none"}, "notes_on_the_results": {"notes": ["By Löwdin's projections in the DFT code, Ir1's d orbitals hold 8.08 electrons, and dxy + dx²−y² − (dxz + dyz)/2 − dz² is −0.04, with z along the axis of Vzz; Ir2's d orbitals hold 8.18 electrons, and dxy + dx²−y² − (dxz + dyz)/2 − dz² is +0.04, with z along the axis of Vzz. These counts move charge from anions to cations, so they compare only between sites with like neighbours, and to about 0.03 electron. A positive imbalance makes Vzz more positive, but uneven p orbitals, which aren't counted, often outweigh it.", "The gradient at Ir1 and Ir2 is less sure than the known error says.", "At Zr, Co, Si1, Si2 and Si3, a coarser mesh of k-points may change the gradient by up to a quarter, or by 0.04 × 10²¹ V/m² where it is small.", "Where the asymmetry is near 1, Vzz's sign and axis say little."]}, "run_times": {"this_property": ["r²SCAN single point with electric field gradients (10 atoms, 2,560 k-points): 59 s on 4 vCPUs (Intel Xeon).", "r²SCAN single point with electric field gradients on a coarser k-mesh as a check (10 atoms, 1,280 k-points): 85 s on 4 vCPUs (Intel Xeon).", "r²SCAN single point (10 atoms, 588 k-points): 35 s on 4 vCPUs (AMD EPYC).", "Together these used 12 vCPU-minutes."]}}